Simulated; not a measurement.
{"formula": "Sr4Ag2In", "space_group": "R-3m", "property": "relaxed structure and formation energy", "method": {"name": "r²SCAN", "program": "dft", "known_error": "On alloys and other crystals with few anions or none in our tests, it missed measured formation enthalpies by 0.05 eV per atom and volumes by 1.5% on average. Its competing phases and elements may have used any of our builds. Put on one zero, their energies agreed within 0.13 meV per atom in nine of ten, but about one magnetic run in fifty ended in another state."}, "notes": ["A learned potential took the relaxation's first steps, and DFT finished it. No distortion of lower symmetry was looked for, except any that an order of spins or orbitals brings, so the crystal may be unstable against one.", "The hull is built from a list of measured and predicted phases of these elements, in the same method. Most of those were relaxed by a learned potential and then loosely by DFT, which in a few left the potential's cell as it was.", "In our tests the cohesive energies of 22 transition metals missed by 0.4 eV per atom on average, and a compound carries its elements' errors in proportion.", "The states at the Fermi level are averaged over about 0.1 eV.", "A label such as Sr1 counts that element's sites, in the structure's order.", "The formation energy is relative to fcc Sr (ferromagnetic in r²SCAN, unlike the real metal; the moments lower that metal by about 8 meV per Sr atom), fcc Ag and tetragonal In.", "Our list of phases has no other structure of this formula, so none was compared."], "structure": {"cell": {"a": 5.606, "c": 26.98}, "sites": [["Sr", "6c", 0, 0, 0.1256], ["Sr", "6c", 0, 0, 0.3764], ["Ag", "6c", 0, 0, 0.2513], ["In", "3a", 0, 0, 0]], "relaxed_in": "r²SCAN", "before_relaxation": {"source": "a calculated one from the Alexandria database", "space_group": "R-3m", "cell": {"a": 5.641, "c": 27.101}, "sites": [["Sr", "6c", 0, 0, 0.1258], ["Sr", "6c", 0, 0, 0.3764], ["Ag", "6c", 0, 0, 0.2506], ["In", "3a", 0, 0, 0]]}}, "values": {"formation_energy_eV_per_atom": -0.28, "energy_above_hull_meV_per_atom": 69, "cohesive_energy_eV_per_atom": 2.47, "band_gap_eV": 0.0, "states_at_fermi_level_per_eV_per_atom": 0.63, "unenhanced_sommerfeld_coefficient_mJ_per_K2_per_mol_of_atoms": 1.48, "density_g_per_cm3": 4.62, "volume_Å3_per_atom": 34.96, "magnetic_order": "none", "dimensions_of_bonding": 3, "is_polar": false, "nearest_neighbours_Å": {"Sr–Ag": 3.38, "Sr–In": 3.39}, "neighbours": {"Sr1": "1 In at 3.39 Å, 4 Ag (1 at 3.39 and 3 at 3.44 Å) and 6 Sr (3 at 3.92 and 3 at 3.93 Å)", "Sr2": "4 Ag (1 at 3.38 and 3 at 3.40 Å), 3 In at 3.44 Å and 6 Sr (3 at 3.93 and 3 at 3.98 Å)", "Ag": "8 Sr at 3.38 to 3.44 Å", "In": "8 Sr (2 at 3.39 and 6 at 3.44 Å)"}, "shortest_distances_of_other_pairs_Å": {"Ag–In": 3.92}, "lowest_mixture_of_other_formulas": [{"formula": "SrAg", "space_group": "Pnma", "share_of_atoms": 0.381, "formation_energy_eV_per_atom": -0.289, "structure_is_from": "the Materials Project"}, {"formula": "Sr5Ag2In", "space_group": "I4/mcm", "share_of_atoms": 0.381, "formation_energy_eV_per_atom": -0.326, "structure_is_from": "Alexandria"}, {"formula": "Sr3In2", "space_group": "C2/c", "share_of_atoms": 0.238, "formation_energy_eV_per_atom": -0.484, "structure_is_by_analogy": true}], "energy_above_that_mixture_meV_per_atom": 69}, "notes_on_the_results": {"notes": ["No moments survive from a start with parallel spins."]}, "run_times": {"relaxation_and_ground_state": ["The learned potential PET-MAD, first guess at the structure, which DFT may not use (7 atoms): 14 s on 4 vCPUs (Intel Xeon).", "r²SCAN single point, 4 runs (7 atoms): from 7 s (196 k-points, light settings) to 16 s (196 k-points, spin-polarised, light settings) on 4 vCPUs (AMD EPYC), summing to 47 s.", "r²SCAN relaxation (7 atoms, 196 k-points, 5 steps): 8 s on 16 vCPUs (AMD EPYC).", "r²SCAN single point with band energies (7 atoms, 196 k-points, bands at 98 k-points): 22 s on 4 vCPUs (AMD EPYC).", "Together these used 7.7 vCPU-minutes."]}}